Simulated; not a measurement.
{"formula": "PrRh3B2", "space_group": "P6/mmm", "property": "electric field gradients and quadrupole couplings", "method": {"name": "r²SCAN", "program": "our DFT code", "known_error": "In our tests on 74 crystals, 83 quadrupole couplings of various elements lay typically 10% from the measured ones, and within 25% four times in five, though small ones can be far off."}, "notes": ["The gradients are for atoms at rest. Vzz is the tensor's principal value of largest size. A coupling is the size of eQVzz/h, for the isotope's tabulated quadrupole moment Q (Stone, IAEA, INDC(NDS)-0833, 2021).", "In our tests on five metals of lanthanides with 4f in the core, each relaxed in both codes, our DFT code's and VASP's gradients at atoms other than the lanthanide and Pt differed by up to a quarter, and small ones and their asymmetries by more.", "Any hyperfine field from the 4f moments of Pr is left out.", "The remaining notes are on the crystal's structure and ground state.", "Pr is calculated as trivalent, with its 4f electrons held in the core, so their moment and levels are left out. Its PAW file is pslibrary's, regenerated with an added f projector that was set by agreement with VASP."], "caution": "Some of these results are doubtful; see the notes after them.", "values": {"sites": {"Pr": {"Vzz_1e21_V_per_m2": null}, "Rh": {"Vzz_1e21_V_per_m2": 4.3, "asymmetry": 0.89}, "B": {"Vzz_1e21_V_per_m2": -0.27, "asymmetry": 0.0, "Vzz_axis": "along c", "isotope": "11B", "quadrupole_coupling_size_MHz": 0.268, "highest_NQR_line_MHz": 0.134}}}, "structure": {"cell": {"a": 5.483, "c": 3.119}, "sites": [["Pr", "1a", 0, 0, 0], ["Rh", "3g", 0.5, 0, 0.5], ["B", "2c", "1/3", "2/3", 0]], "relaxed_in": "r²SCAN", "starting_structure": "a measured one from the Crystallography Open Database"}, "ground_state": {"method": "r²SCAN", "program": "our DFT code", "energy_above_hull_meV_per_atom": 18, "magnetic_order_without_4f_moments": "none"}, "notes_on_the_results": {"notes": ["In 10²¹ V/m², Vzz comes out as +30.1 (asymmetry 0.00) at Pr. That isn't given as a value, since the 4f electrons are frozen as a round shell, which leaves out their own gradient.", "By Löwdin's projections, B's p orbital along the axis of Vzz holds 0.85 electrons, and the two across it 0.82 each on average. These counts move charge from anions to cations, so they compare only between sites with like neighbours, and to about 0.03 electron. In our tests an imbalance of under 0.2 electron followed the gradient poorly.", "At Rh, a coarser mesh of k-points may change the gradient by up to a quarter, or by 0.04 × 10²¹ V/m² where it is small.", "Where the asymmetry is near 1, Vzz's sign and axis say little."]}, "run_times": {"this_property": ["Our DFT code, r²SCAN single point with electric field gradients, 2 runs (6 atoms): 15 s (2,880 k-points) and 30 s (5,850 k-points) on 4 vCPUs (AMD EPYC).", "Our DFT code, r²SCAN single point (6 atoms, 1,296 k-points): 15 s on 4 vCPUs (AMD EPYC).", "Together these used 4.0 vCPU-minutes."]}}